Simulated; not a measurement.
{"step": "MoH2Cp2* + H* → MoHCp2* + H2*", "covered_by": "H*, 18 in the cell, or 10.8 a nm²", "abbreviations": {"Cp": "cyclopentadienyl, C5H5"}, "face": "Mo(321)", "about": "Part of a network of reactions for the thermal atomic layer deposition of Mo on itself. The slab was cut from the crystal at rev-vdW-DF2's lattice (a = 3.149 Å), and is 8.2 Å thick, with its lowest 45% of atoms held. It has narrow (110) terraces, between close-packed steps. In rev-vdW-DF2's tests of this slab with Cl, CO and an adatom, a finer k-mesh than the energies' moved an energy of adsorption by up to 0.02 eV (0.9%), a wider cell (where the site was the same) by 0.010 eV (0.5%), and more held layers by 0.007 eV (0.4%), where the percentages are of those energies' mean size.", "method": "Plane-wave PAW DFT in our DFT code. rev-vdW-DF2 made the structures and vibrations, from starts that learned potentials proposed, and r²SCAN+rVV10, optB88-vdW and RPBE are single points on those structures. optB88-vdW is close kin to rev-vdW-DF2, so their agreement shows little. RPBE has no dispersion, so it binds large fragments too weakly, to the slab and to each other. A star marks what is adsorbed. Energies are electronic, with no zero-point energy unless they say so. PET-MAD ran with D3 dispersion. The slab is Mo99, with its lowest 45 atoms held, in a cell of 1.67 nm² by 27.5 Å, with a dipole correction. Its k-mesh is 2×2 shifted for structures and 2×2 shifted for energies, which are extrapolated from a Gaussian smearing of 0.2 eV. Each energy had a search for lower electronic states. rev-vdW-DF2's also tested for a magnet, and the other methods have spin only where it found one. In a bond or a structure the slab's atoms are marked (s) and the layer's (l), and z is from the slab's highest atom under the layer alone. Atoms count as bonded within 1.22 times the sum of their covalent radii plus 0.1 Å, and hollows of different stacking aren't told apart. Wavenumbers are with the slab held still, so by the reduced mass the stretch of a bond to one of its atoms is too low, by up to about half where that atom is much the lighter. The layer is held still too, so the stretch of a heavy atom's bond to one of its light atoms can be several times too low. The layer's copies are spectators, and whatever the equation names is added to them. Every structure has that same count, which stay whole on the slab but are arranged anew, and its energy is taken against the layer alone, as its own search arranged it, which needn't be the lowest way. What is added can squeeze the spectators into the rest of a small cell, which can cost more than on a wide face at this coverage. Only a metal atom that is added, bare or in a complex, may bond to spectators, and not if one of its ligands is their like. Any other bond to one counts as another species, and so as another step. Whether such a layer would form, or last at a process's temperature, isn't tested here. Each reactant and product is at its lowest found, in a cell of its own with the whole layer. But MoH2Cp2* was sought by landing the free molecule, so a lower form may lie behind a barrier. A path may pass through such a form, and the values still count from the given one.", "the_layer_alone_in_rev-vdW-DF2": {"copies_by_their_bonds": {"H to 2 Mo": 9, "H to 3 Mo": 9}}, "search": "The learned potential PET-MAD began 36 scans and 80 guesses with the bonds half made, tried tops in 80 further arrangements of the spectators, and refined the lowest. DFT tried 1 of its lowest paths, and a lower one may exist. Moves between sites, of the spectators too, are taken to be faster than the step.", "known_errors": ["Against 15 barriers of small molecules on Ru, Rh, Ir and NiAl, derived from measurements (three are those of functionals that match molecular beams, one of them RPBE), the mean absolute error was 0.41 eV (46% of the mean size) in rev-vdW-DF2, 0.50 (55%) in r²SCAN+rVV10, 0.35 (39%) in optB88-vdW and 0.16 (18%) in RPBE. On average rev-vdW-DF2 put the 7 from the gas 0.56 eV (77%) too low, the 5 splittings on the surface 0.29 eV (31%) too low and the 3 recombinations 0.28 eV (22%) too high. In rev-vdW-DF2, 29 differences between them of over 0.2 eV (0.87 on average) were 58% off, and 86% had the right sign. So rev-vdW-DF2 missed our pass mark (0.2 eV and 25%, with differences under 50% off and 85% right in sign). RPBE met it. Trends between faces are barely tested. No measured case had a halogen, a precursor or a large ligand, or was on Mo or a silicide.", "In all 26 whole reactions that were checked against tabulated enthalpies (of metal halides, carbonyls and RuO₄), all four methods put the way from the gaseous precursor to the film too far uphill, by a mean 1.6 to 1.9 eV a molecule (47% to 57% of the mean size). Their spread doesn't show this error, and how it's shared among the steps is unknown.", "That check is of clean faces. Among spectators only two values were checked, water's binding among O on Ru and CO's barrier to burning among O on Rh (with 0.44 of a layer, against the measured 0.5), and the mean absolute error was 0.18 eV (20% of the mean size) in rev-vdW-DF2, 0.33 (37%) in r²SCAN+rVV10, 0.18 (21%) in optB88-vdW and 0.27 (30%) in RPBE. These are too few for a pass.", "A lower arrangement may exist. A fragment that is no step's reactant has seldom had such a start.", "Of 161 random states and tops on covered faces, a search twice as long from another seed found one lower by over 0.1 eV for 29 (18%), by 1.12 eV at most, and only a higher one for 25. It found one for 1 of the 2 that had none.", "In 14 random cases with no spin in the narrower cells, VASP's r²SCAN+rVV10 gave the saddles' heights over their two ends within 0.008 eV of this program's on average (1.0% of their mean size), and 0.04 eV at worst."], "outcome": "The top is a saddle that was converged on DFT's forces, with a negative curvature along its mode. DFT relaxations from its two sides gave the structures before and after it. Those could stop at 0.05 eV/Å, so either may be a shelf and no true minimum.", "top_above_the_reactants_eV": {"covered": {"rev-vdW-DF2": 2.25, "r²SCAN+rVV10": 2.49, "optB88-vdW": 2.16, "RPBE": 2.22, "range": "0.33 eV, 14% of their mean size (0.33 eV without RPBE)"}}, "rates": {"about": "By transition-state theory, at kT/h over the highest in free energy of the top and the two sides, with no tunnelling, diffusion or count of equivalent paths. Where two fragments meet, a constant is per site, and is to be multiplied by both coverages. The adsorbate's atoms vibrate harmonically on a rigid slab, with imaginary modes and those under 50 cm⁻¹ raised to that, which understates the entropy of what is loosely bound. They leave out the layer's own vibrations and the entropy of its arrangements. The products apart have no energy here, so no rise to them is counted.", "°C": [200, 300, 400], "forward": {"rev-vdW-DF2_zero_point_change_to_the_top_eV": -0.1, "rev-vdW-DF2_prefactor_over_the_top_at_300_°C_per_s": "1.1e+13", "log10_rate_constant_per_s": {"rev-vdW-DF2": [-9.9, -5.8, -3.0], "r²SCAN+rVV10": [-12.5, -8.0, -4.8], "optB88-vdW": [-8.9, -5.1, -2.3], "RPBE": [-9.6, -5.6, -2.8], "range": [3.6, 2.9, 2.5], "range_without_RPBE": [3.6, 2.9, 2.5]}}}, "in_rev-vdW-DF2": {"apart": {"MoH2Cp2*": "Mo to 6 Mo; C to 1 Mo (×2); C to 2 Mo (×2); C to 3 Mo; H to 1 Mo (×2)", "H*": "H to 2 Mo"}, "along_the_path": {"before": {"eV_against_the_top_on_the_structures_mesh": -0.75, "parting_Mo1–H23_Å": 1.79, "forming_H23–H24_Å": 2.61, "bonded": "Mo to 6 Mo; C to 1 Mo (×2); H to 1 Mo (×4); C to 2 Mo (×2); H to 3 Mo"}, "top": {"eV_against_the_top_on_the_structures_mesh": 0.0, "parting_Mo1–H23_Å": 2.05, "forming_H23–H24_Å": 1.04, "bonded": "Mo to 6 Mo; C to 1 Mo (×2); H to 1 Mo (×6); C to 2 Mo (×2)"}, "after": {"eV_against_the_top_on_the_structures_mesh": -0.04, "parting_Mo1–H23_Å": 2.73, "forming_H23–H24_Å": 0.82, "bonded": "Mo to 6 Mo; C to 2 Mo (×3); H to 1 Mo (×6); C to 1 Mo"}}, "at_the_top": {"bonds_to_the_slab_Å": {"Mo1–Mo(s)": [2.71, 2.87, 2.96, 3.07, 3.22, 3.28], "C2–Mo(s)": [2.37], "H3–Mo(s)": [2.06], "C10–Mo(s)": [2.28, 2.55], "H11–Mo(s)": [2.17], "C16–Mo(s)": [2.32, 2.35], "H17–Mo(s)": [2.1], "C18–Mo(s)": [2.36], "H22–Mo(s)": [1.86], "H23–Mo(s)": [1.85], "H24–Mo(s)": [1.82]}, "own_bonds_Å": {"C2–C4": 1.41, "C4–C6": 1.4, "Mo1–C8": 2.5, "C6–C8": 1.43, "C2–C10": 1.48, "C8–C10": 1.49, "Mo1–C12": 2.37, "Mo1–C14": 2.48, "C12–C14": 1.4, "C14–C16": 1.49, "C16–H17": 1.15, "Mo1–C18": 2.46, "C16–C18": 1.49, "Mo1–C20": 2.29, "C12–C20": 1.43, "C18–C20": 1.44, "Mo1–H22": 1.9, "Mo1–H23": 2.05}, "bader_charge_e": -1.3, "bader_charges_e": {"Mo1": 0.78, "C2": -0.26, "C4": -0.04, "C6": -0.07, "C8": -0.15, "C10": -0.29, "C12": -0.11, "C14": -0.11, "C16": -0.3, "C18": -0.24, "C20": -0.15}, "work_function_eV": {"the_layer_alone": 5.09, "with_it": 4.03}, "wavenumbers_cm-1": "417i 87 88 102 118 120 138 158 175 205 221 239 250 262 270 348 388 419 477 543 552 567 718 730 739 759 765 784 795 796 805 819 827 864 876 881 910 917 921 944 1018 1023 1028 1040 1044 1055 1073 1085 1122 1145 1151 1228 1245 1305 1320 1371 1385 1396 1403 1448 1553 1638 2395 2593 2696 3031 3101 3110 3113 3119 3143 3170", "to_the_nearest_spectators_Å": ["H3–H(l) 1.88", "H24–H(l) 2.13", "H9–H(l) 2.26"], "structure_Å": "Mo1 0.00 0.00 1.12; C2 -3.54 1.56 1.77; H3 -4.57 2.00 1.90; C4 -2.63 1.76 2.82; H5 -2.52 2.68 3.40; C6 -1.91 0.58 3.03; H7 -1.30 0.39 3.90; C8 -2.28 -0.41 2.05; H9 -2.27 -1.48 2.26; C10 -3.41 0.17 1.27; H11 -4.36 -0.45 1.34; C12 1.00 0.89 3.07; H13 0.46 1.66 3.62; C14 1.98 1.14 2.10; H15 2.31 2.13 1.81; C16 2.72 -0.10 1.75; H17 3.81 -0.16 2.11; C18 1.82 -1.14 2.33; H19 2.06 -2.20 2.41; C20 0.83 -0.52 3.18; H21 0.23 -1.07 3.90; H22 -0.99 1.59 0.78; H23 -0.44 -1.93 1.66; H24 -0.51 -2.95 1.86; Mo(s) -0.55 -0.74 -1.60; Mo(s) 1.81 0.61 -1.56; Mo(s) -2.51 0.86 -0.70; Mo(s) -0.22 2.27 -0.78; Mo(s) 2.01 -1.45 0.00; Mo(s) -0.37 -2.85 0.05; Mo(s) -4.62 2.58 -0.08; Mo(s) -4.82 -0.37 -0.78; Mo(s) 4.39 -0.15 0.10; H(l) -6.14 2.56 1.05; H(l) -0.99 -4.63 0.65; H(l) -2.32 -2.53 0.27"}}, "notes": ["Some of the clean face's values are from a cell of another width."], "doubts": ["Some of these results are doubtful; see the notes after them."], "notes_on_the_results": {"doubts": ["MoH2Cp2* has a ring that lies on the surface, and holds its Mo by only one carbon, so it's well on the way to splitting.", "MoH2Cp2* on the clean face has a ring that lies on the slab, and holds its Mo by only one carbon, so it's well on the way to splitting.", "On PET-MAD 18 of 112 starts of MoH2Cp2* on the clean face broke up, so it may split as it lands. Its state is only the lowest that stayed whole."]}, "run_times": ["a search for a fragment's layers with the learned potential PET-MAD (139 atoms): 1,909 s on 16 vCPUs (AMD EPYC).", "anneals by molecular dynamics, and relaxations with a learned potential, and not DFT (117 atoms): 124 s on one shared H100.", "relaxations with a learned potential, and not DFT (117 atoms): 2 s on one shared H100.", "rev-vdW-DF2 relaxation of a slab in our DFT code, 4 runs (117 atoms): 101 to 269 s each on 16 vCPUs (AMD EPYC, Intel Xeon).", "rev-vdW-DF2 single point on a slab in our DFT code, with a search for lower electronic states, 4 runs (117 to 141 atoms): 110 to 1,484 s each on 16 vCPUs (AMD EPYC, Intel Xeon).", "a search for a fragment's poses with the learned potential PET-MAD (122 atoms): 1,407 s on 16 vCPUs (AMD EPYC).", "a search for a step's saddles with the learned potential PET-MAD, 2 runs (123 to 141 atoms): 5,415 to 6,437 s each on 16 vCPUs (AMD EPYC, Intel Xeon).", "a search for a fragment's poses among spectators with the learned potential PET-MAD (140 atoms): 1,611 s on 16 vCPUs (Intel Xeon).", "rev-vdW-DF2 search for a saddle and its ends in our DFT code, with the learned potential PET-MAD choosing the steps (141 atoms): 3,097 s on 16 vCPUs (Intel Xeon).", "r²SCAN+rVV10 single point on a slab in our DFT code, with a search for lower electronic states, 2 runs (117 to 141 atoms): 461 to 476 s each on 16 vCPUs (Intel Xeon).", "optB88-vdW single point on a slab in our DFT code, with a search for lower electronic states, 2 runs (117 to 141 atoms): 95 to 147 s each on 16 vCPUs (AMD EPYC, Intel Xeon).", "RPBE single point on a slab in our DFT code, with a search for lower electronic states, 2 runs (117 to 141 atoms): 77 to 241 s each on 16 vCPUs (Intel Xeon).", "rev-vdW-DF2 force constants of an adsorbate by finite differences in our DFT code, 4 runs (141 atoms): 1,298 to 1,818 s each on 16 vCPUs (AMD EPYC)."]}